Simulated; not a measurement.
{"formula": "AgMgRhF6", "space_group": "P-31c", "property": "electric field gradients and quadrupole couplings", "method": {"name": "r²SCAN", "program": "dft", "known_error": "In our tests on 74 crystals, 83 quadrupole couplings of various elements lay typically 10% from the measured ones, and within 25% four times in five, though small ones can be far off."}, "notes": ["The gradients are for atoms at rest. Vzz is the tensor's principal value of largest size. A coupling is the size of eQVzz/h, for the isotope's tabulated quadrupole moment Q (Stone, IAEA, INDC(NDS)-0833, 2021).", "The remaining notes are on the crystal's structure and ground state.", "r²SCAN puts Cu's and Ag's filled d levels too high, so such a compound's gap is typically 1 to 2 eV too narrow, and can close."], "structure": {"cell": {"a": 5.255, "c": 10.422}, "sites": [["Ag", "2b", 0, 0, 0], ["Mg", "2c", "1/3", "2/3", 0.25], ["Rh", "2d", "2/3", "1/3", 0.25], ["F", "12i", 0.0013, 0.3598, 0.648]], "relaxed_in": "r²SCAN", "starting_structure": "a calculated one from the Alexandria database"}, "values": {"sites": {"Ag": {"Vzz_1e21_V_per_m2": -2.78, "asymmetry": 0.0}, "Mg": {"Vzz_1e21_V_per_m2": 0.61, "asymmetry": 0.0, "Vzz_axis": "along c", "isotope": "25Mg", "quadrupole_coupling_size_MHz": 2.96, "highest_NQR_line_MHz": 0.888}, "Rh": {"Vzz_1e21_V_per_m2": -2.17, "asymmetry": 0.0}, "F": {"Vzz_1e21_V_per_m2": 13.3, "asymmetry": 0.52}}}, "ground_state": {"method": "r²SCAN", "program": "dft", "energy_above_hull_meV_per_atom": 30, "magnetic_order": "none"}, "run_times": {"this_property": ["r²SCAN single point with electric field gradients (18 atoms, 196 k-points): 14 s on 4 vCPUs (AMD EPYC)."]}}